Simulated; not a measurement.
{"compound": "Y(C2H12B2N)3(thf)", "formula": "C10H44B6N3OY", "g_per_mol": 376.2, "ligands_with_charges_guessed_from_their_bond_lengths": {"C2H12B2N": "[BH3-][N+]([BH3-])(C)C, bound by 2 B and 4 H", "thf": "C1CCOC1, bound by 1 O"}, "crystal": "The start is a measured structure (at 193 K, Scott R. Daly et al., 2012, doi:10.1021/ic201852j; COD 4329589). As it's used here, it's in Pca2_1 and is made of molecules, with 8 C10H44B6N3OY in a primitive cell.", "method": "Plane-wave PAW DFT in VASP 6.6.1, at 520 eV, without spin–orbit coupling. rev-vdW-DF2 relaxed the crystal, with its cell and in its starting symmetry unless a mode at Γ proved clearly unstable, and the free molecule. r²SCAN-D4, r²SCAN+rVV10 and, in all but the dearest crystals, PBE0-D4 are single points on those structures. The compound is taken to stay this crystal and to evaporate whole: melting, other crystal forms, the loss of a ligand and decomposition weren't calculated, so a value doesn't show that it can be sublimed. Each molecule is in a cube that keeps it over 9 Å from its images, with a dipole correction. The crystal's k-mesh is 2×1×1 for its energies, in a primitive cell of 10.2×20.3×21.4 Å, and repeats over at least 10.5 Å for its relaxation. PBE0's exact exchange is cut off at 7 Å in both phases. No larger or smaller molecule was tried in the vapour. Its vibrations weren't calculated, so it has no vapour pressure, and the crystal's stability is untested.", "known_errors": ["In a check against measurements, rev-vdW-DF2 met our marks for enthalpies and temperatures, but missed our mark for changes between like compounds. They're mostly halides, carbonyls, cyclopentadienyls and β-diketonates, with no amide or alkoxide. Some vibrations, single points and gases' shapes were redone after its first scores.", "On 69 measured crystals the enthalpy's mean error was 13% in rev-vdW-DF2, 13% in r²SCAN-D4, 19% in r²SCAN+rVV10 and 11% in PBE0-D4, with biases of +8%, +3%, +17% and +3%. Part of that is the measurements', as two of one compound differ by 13% on average, in the 39 that have several. In rev-vdW-DF2 the change between 92 like pairs was off by 14 kJ/mol (81% of its mean size), with the right sign in 40 of the 53 changes of 10 kJ/mol or more.", "On 29, the kelvins at which a measured pressure is reached were off by 8%, 12%, 8% and 12%, in that order of methods, and the pressures by a mean 1.0, 1.6, 1.0 and 1.7 powers of ten. For the 16 metal-organics, hypothetical packings included, log10 of the calculated pressure over the measured one averaged +1.2, +1.9, +0.1 and +2.4, and 9 M(acac)3's entropies of sublimation were 12 to 20% too high, which r²SCAN+rVV10's high enthalpies offset.", "Hypothetical packings were off by 24% in 25 enthalpies and 15% in 6 temperatures, in rev-vdW-DF2. The worst temperature, ZrBr4's, was off by -44%.", "A second DFT program, our DFT code, repeated 44 early crystals' static energies on the same structures. It differed by a mean 1.5% in r²SCAN+rVV10, but was always lower in rev-vdW-DF2: by 4 to 7% for compounds with carbon, and by up to 18% for halides.", "In small crystals, 680 eV (six tested) or finer grids (five) moved the static energies by 0.6% at most. Another 3 Å on the least vacuum and the mesh's least repeat (eleven) moved them by up to 0.3%, or 2% in SbI3. A larger cell for the vibrations moved six crystals' entropies by up to 1.6%, and their lowest optical modes by up to 7%, but in 39 whose first cell had forces of over 0.04 eV/Å it moved the entropy by up to 6%, and in 17 of those a low mode by 10 to 58%. ", "For a random 30 early molecules of over 35 atoms, a longer search of the gas's shapes, from another seed, gained at most 0.6 kJ/mol (0.3% of the static energy). "], "spin": {"net_unpaired_electrons": "0", "about": "No other spin of the crystal's own molecule was calculated."}, "sublimation": [{"change": "Y(C2H12B2N)3(thf), crystal → Y(C2H12B2N)3(thf), gas", "static_energy_kJ_per_mol": {"rev-vdW-DF2": 141.7, "r²SCAN-D4": 115.6, "r²SCAN+rVV10": 134.2, "PBE0-D4": 114.8, "range": "26.9 kJ/mol, 21% of their mean size"}, "enthalpy_at_298_K_kJ_per_mol_guessed_as_2RT_less": {"rev-vdW-DF2": 136.7, "r²SCAN-D4": 110.6, "r²SCAN+rVV10": 129.2, "PBE0-D4": 109.9, "range": "26.8 kJ/mol, 22% of their mean size"}}], "parts_of_the_first_static_energy_kJ_per_mol": {"parting_the_rigid_molecules_in_rev-vdW-DF2": 147.8, "their_relaxing_in_the_gas_in_rev-vdW-DF2": -6.1, "the_D4_term_of_r²SCAN-D4": 78.5, "the_D4_term_of_PBE0-D4": 121.5}, "in_rev-vdW-DF2": {"mean_bonds_Å": {"measured": {"Y–O": 2.436, "Y–B": 2.821}, "relaxed_crystal": {"Y–O": 2.447, "Y–B": 2.783}, "gas": {"Y–O": 2.478, "Y–B": 2.774}}, "crystal": {"density_g_per_cm3": 1.128, "short_contacts_between_molecules_Å": {"H···H": 1.9, "C···H": 2.72, "B···H": 2.89}, "space_group": "Pca2_1", "hall_symbol": "P 2c -2ac", "cell_Å_and_degrees": [21.379, 10.226, 20.276, 90.0, 90.0, 90.0], "fractional_sites": "Y 0.2270 0.4781 0.3860; Y 0.0035 0.8911 0.5874; O 0.1995 0.3716 0.4910; O 0.9579 0.6875 0.5485; N 0.2790 0.7694 0.4475; N 0.0885 0.4957 0.3060; N 0.3322 0.2599 0.3238; N 0.0459 0.0494 0.4473; N 0.1231 0.7714 0.6811; N 0.8840 0.0286 0.6754; C 0.2467 0.3139 0.5354; C 0.1443 0.4076 0.5307; C 0.2244 0.3437 0.6048; C 0.1532 0.3400 0.5967; C 0.2434 0.8728 0.4827; C 0.3456 0.8094 0.4426; C 0.0572 0.6241 0.2971; C 0.0468 0.3929 0.2790; C 0.3192 0.1840 0.2630; C 0.3934 0.2171 0.3507; C 0.9185 0.6020 0.5903; C 0.9863 0.6068 0.4964; C 0.9298 0.4637 0.5658; C 0.9454 0.4859 0.4929; C 0.1134 0.0742 0.4341; C 0.0084 0.1023 0.3918; C 0.1827 0.7020 0.6670; C 0.1161 0.7844 0.7539; C 0.8572 0.1557 0.6540; C 0.8497 0.9835 0.7350; B 0.2715 0.6366 0.4860; B 0.2504 0.7469 0.3762; B 0.1545 0.4940 0.2701; B 0.0997 0.4678 0.3813; B 0.3330 0.4125 0.3093; B 0.2796 0.2345 0.3766; B 0.0331 0.8980 0.4545; B 0.0260 0.1162 0.5145; B 0.1228 0.9113 0.6470; B 0.0664 0.6928 0.6514; B 0.8776 0.9236 0.6185; B 0.9564 0.0430 0.6907; H 0.2922 0.3576 0.5232; H 0.2486 0.2080 0.5253; H 0.1027 0.3756 0.5035; H 0.1439 0.5151 0.5359; H 0.2425 0.2714 0.6400; H 0.2403 0.4416 0.6204; H 0.1279 0.3909 0.6364; H 0.1363 0.2381 0.5943; H 0.2630 0.8876 0.5324; H 0.1944 0.8416 0.4870; H 0.2460 0.9648 0.4546; H 0.3487 0.9029 0.4157; H 0.3718 0.7338 0.4157; H 0.3659 0.8217 0.4922; H 0.0487 0.6420 0.2443; H 0.0871 0.7019 0.3171; H 0.0122 0.6242 0.3236; H 0.0029 0.3899 0.3074; H 0.0704 0.2974 0.2819; H 0.0355 0.4151 0.2274; H 0.3565 0.2003 0.2265; H 0.2741 0.2160 0.2425; H 0.3167 0.0791 0.2748; H 0.3918 0.1119 0.3623; H 0.4033 0.2717 0.3962; H 0.4306 0.2353 0.3142; H 0.2888 0.6426 0.5431; H 0.2529 0.8447 0.3420; H 0.1504 0.5139 0.2110; H 0.0510 0.4530 0.4107; H 0.3730 0.4424 0.2694; H 0.2785 0.1221 0.3957; H 0.2155 0.6092 0.4835; H 0.3027 0.5514 0.4569; H 0.2815 0.6591 0.3493; H 0.1958 0.7115 0.3834; H 0.1862 0.5832 0.2945; H 0.1787 0.3869 0.2812; H 0.1315 0.3670 0.3854; H 0.1287 0.5611 0.4059; H 0.3418 0.4696 0.3622; H 0.2810 0.4427 0.2868; H 0.2281 0.2622 0.3520; H 0.2913 0.3091 0.4226; H 0.8698 0.6337 0.5837; H 0.9318 0.6176 0.6418; H 0.9877 0.6660 0.4513; H 0.0346 0.5831 0.5113; H 0.8883 0.4022 0.5732; H 0.9699 0.4184 0.5914; H 0.9026 0.5060 0.4643; H 0.9699 0.4026 0.4705; H 0.1286 0.0186 0.3904; H 0.1405 0.0423 0.4772; H 0.1212 0.1792 0.4261; H 0.0227 0.0554 0.3452; H 0.0151 0.2089 0.3886; H 0.9588 0.0809 0.4009; H 0.2221 0.7577 0.6879; H 0.1889 0.6939 0.6133; H 0.1816 0.6037 0.6892; H 0.1144 0.6865 0.7766; H 0.0726 0.8377 0.7644; H 0.1562 0.8386 0.7742; H 0.8079 0.1422 0.6398; H 0.8838 0.1914 0.6113; H 0.8602 0.2280 0.6941; H 0.8681 0.8878 0.7504; H 0.7996 0.9737 0.7236; H 0.8558 0.0548 0.7753; H 0.0429 0.8391 0.4035; H 0.0311 0.2345 0.5133; H 0.1678 0.9773 0.6627; H 0.0644 0.5793 0.6692; H 0.8234 0.8970 0.6062; H 0.9673 0.1169 0.7363; H 0.0681 0.8536 0.4979; H 0.9778 0.8851 0.4718; H 0.9713 0.0858 0.5259; H 0.0610 0.0725 0.5579; H 0.1218 0.8949 0.5868; H 0.0746 0.9681 0.6653; H 0.0701 0.7001 0.5908; H 0.0178 0.7479 0.6707; H 0.9026 0.9675 0.5679; H 0.9063 0.8262 0.6375; H 0.9767 0.9327 0.7033; H 0.9815 0.0867 0.6402"}, "gas": {"Y(C2H12B2N)3(thf)": {"search": "The learned potential OrbMol-v2 relaxed 24 shaken starts, with any groups turned, and no other isomer tried. DFT relaxed the shape that it has in the crystal's start, and the potential's lowest. They ended within 0.3 kJ/mol.", "ligand_atoms_at_bonding_distance": "Y has 6 B and 12 H and 1 O", "dipole_D": 4.16, "structure_Å": "Y 0.144 -0.133 -0.258; O -1.304 1.220 1.230; N 1.695 -2.061 2.092; N 2.083 2.186 -1.794; N -2.144 -1.654 -2.236; C -0.835 2.412 1.946; C -2.460 0.657 1.951; C -1.958 2.771 2.905; C -2.501 1.389 3.283; C 2.683 -1.697 3.137; C 1.417 -3.517 2.168; C 3.536 2.272 -1.499; C 1.726 3.223 -2.794; C -2.185 -1.366 -3.692; C -3.208 -2.632 -1.902; B 0.370 -1.228 2.296; B 2.267 -1.682 0.660; B 1.718 0.750 -2.360; B 1.238 2.406 -0.479; B -0.727 -2.247 -1.831; B -2.356 -0.329 -1.400; H -0.612 3.181 1.198; H 0.092 2.146 2.484; H -2.307 -0.425 2.050; H -3.354 0.848 1.336; H -1.593 3.348 3.767; H -2.732 3.364 2.391; H -3.515 1.416 3.704; H -1.832 0.898 4.007; H 2.277 -1.932 4.133; H 2.886 -0.620 3.073; H 3.619 -2.251 2.971; H 2.347 -4.081 2.003; H 0.693 -3.782 1.388; H 0.998 -3.766 3.156; H 4.111 2.104 -2.422; H 3.796 1.496 -0.767; H 3.775 3.263 -1.083; H 2.290 3.050 -3.723; H 1.956 4.223 -2.394; H 0.651 3.156 -3.006; H -2.024 -2.295 -4.259; H -1.388 -0.652 -3.936; H -3.160 -0.929 -3.958; H -3.036 -3.569 -2.454; H -4.193 -2.216 -2.161; H -3.174 -2.839 -0.824; H -0.138 -1.402 3.388; H 3.318 -2.241 0.419; H 2.287 0.505 -3.404; H 1.401 3.513 -0.005; H -0.486 -3.296 -2.391; H -3.461 0.154 -1.545; H 0.663 -0.042 2.134; H -0.438 -1.592 1.425; H 1.429 -2.035 -0.179; H 2.407 -0.458 0.638; H 2.066 -0.081 -1.514; H 0.496 0.725 -2.513; H 0.049 2.223 -0.768; H 1.596 1.562 0.360; H -0.732 -2.395 -0.606; H 0.129 -1.418 -2.159; H -1.502 0.496 -1.754; H -2.172 -0.640 -0.221"}}}, "run_times": ["r²SCAN single point on a molecule, to choose its spin, in VASP (65 atoms): 76 s on 16 vCPUs (AMD EPYC).", "rev-vdW-DF2 relaxation of a crystal and its cell in VASP, 2 runs (520 atoms): 6,273 to 10,993 s each on 32 vCPUs (AMD EPYC).", "single points on a crystal, up to r²SCAN+rVV10, in VASP (520 atoms): 2,625 s on 32 vCPUs (AMD EPYC).", "single points on a crystal, up to PBE0, in VASP (520 atoms): 14,219 s on 32 vCPUs (AMD EPYC).", "rev-vdW-DF2 single point on a molecule in its crystal's shape, in VASP, 2 runs (65 atoms): 209 to 226 s each on 16 vCPUs (AMD EPYC).", "a search of a molecule's shapes, with the learned potential OrbMol-v2 (65 atoms): 191 s on 8 vCPUs (AMD EPYC).", "rev-vdW-DF2 relaxation of a molecule in VASP, 2 runs (65 atoms): 938 to 1,271 s each on 16 vCPUs (AMD EPYC, Intel Xeon).", "single points on a molecule, up to r²SCAN+rVV10, in VASP (65 atoms): 930 s on 16 vCPUs (AMD EPYC).", "single points on a molecule, up to PBE0, in VASP (65 atoms): 745 s on 16 vCPUs (AMD EPYC)."]}